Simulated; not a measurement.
{"formula": "NiBrCl", "space_group": "Pmn2_1", "property": "magnetic ground state among collinear orders", "method": {"name": "r²SCAN+U+rVV10 (U = 2.4 eV on Ni)", "program": "dft", "known_error": "On oxides and halides with a U in our tests, it told rightly whether a magnet has a net moment or is an antiferromagnet in 158 of 184, missed measured ordered moments by 0.3 μB on average, and gave an order to 10 of 11 that really have none. Its competing phases and elements may have used any of our builds. Put on one zero, their energies agreed within 0.13 meV per atom in nine of ten, but about one magnetic run in fifty ended in another state."}, "notes": ["The moments are spins alone, and a site's is that within a sphere whose radius is about 0.4 of its atom's shortest bond.", "A label such as Ni1 counts that element's sites, in the structure's order.", "In our tests on five chlorides and bromides, the gap in r²SCAN with a U was up to 1.5 eV too narrow."], "caution": "Some of these results are doubtful; see the notes after them.", "values": {"magnetic_order": "antiferromagnetic", "kind_of_order_is_decided_in_this_method": true, "net_moment_μB_per_formula_unit": 0.0, "site_moments_μB": {"Ni1": [1.64, -1.64], "Ni2": [1.64, -1.64], "Br1": [0.14, -0.14], "Br2": [0.14, -0.14], "Cl1": [0.13, -0.13], "Cl2": [0.13, -0.13]}, "list_of_orders": [{"order": "the ground state's order (spins opposed in none of the Ni1–Ni2 pairs at 3.50 Å, none at 3.62 Å and all of the Ni1–Ni1 pairs at 6.29 Å)", "energy_meV_per_magnetic_atom": -1.6}, {"order": "parallel spins", "energy_meV_per_magnetic_atom": 0}, {"order": "spins opposed in all of the Ni1–Ni2 pairs at 3.50 Å, none at 3.62 Å and none of the Ni1–Ni1 pairs at 6.29 Å", "energy_meV_per_magnetic_atom": 2.7}]}, "structure": {"cell": {"a": 3.57, "b": 6.161, "c": 11.938}, "sites": [["Ni", "2a", 0, 0.0647, -0.0004], ["Ni", "2a", 0, 0.4235, 0.5], ["Br", "2a", 0, 0.4035, 0.8783], ["Br", "2a", 0, 0.7631, 0.6216], ["Cl", "2a", 0, 0.0956, 0.3902], ["Cl", "2a", 0, 0.7376, 0.1093]], "relaxed_in": "r²SCAN+U+rVV10 (U = 2.4 eV on Ni)", "starting_structure": "a calculated one from the Open Quantum Materials Database"}, "ground_state": {"method": "r²SCAN+U+rVV10", "program": "dft", "energy_above_hull_meV_per_atom": 5}, "notes_on_the_results": {"notes": ["By their coarse meshes of k-points, the list's energies can be several meV off.", "Spins are parallel out to 6.21 Å, and opposed in all of the Ni1–Ni1 pairs at 6.28 Å and in all of the Ni2–Ni2 pairs at 6.30 Å. The spins form alternating (001) layers, 6.0 Å apart.", "This is the lowest state found from 19 collinear starts. The list's distances and energies, per Ni, are from rougher runs with fewer k-points, on the structure relaxed from parallel spins. With the two compared states relaxed and with the full k-points, this state lies 1.6 meV per Ni below parallel spins. The list leaves out further states, from +2.8 up."]}}